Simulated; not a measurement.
{"formula": "Zn3ScGaO6", "space_group": "R3m", "property": "electric field gradients and quadrupole couplings", "method": {"name": "r²SCAN", "program": "dft", "known_error": "In our tests on 74 crystals, 83 quadrupole couplings of various elements lay typically 10% from the measured ones, and within 25% four times in five, though small ones can be far off."}, "notes": ["The gradients are for atoms at rest. Vzz is the tensor's principal value of largest size. A coupling is the size of eQVzz/h, for the isotope's tabulated quadrupole moment Q (Stone, IAEA, INDC(NDS)-0833, 2021). A site's number counts its element's sites in the structure's order.", "The remaining notes are on the crystal's structure and ground state.", "The gap of an oxide of Zn, Cd, In or tetravalent Sn in r²SCAN is often half the real one."], "structure": {"cell": {"a": 3.256, "c": 41.267}, "sites": [["Zn", "3a", 0, 0, 0], ["Zn", "3a", 0, 0, 0.1263], ["Zn", "3a", 0, 0, 0.5225], ["Sc", "3a", 0, 0, 0.2613], ["Ga", "3a", 0, 0, 0.3965], ["O", "3a", 0, 0, 0.0633], ["O", "3a", 0, 0, 0.174], ["O", "3a", 0, 0, 0.3487], ["O", "3a", 0, 0, 0.4445], ["O", "3a", 0, 0, 0.57], ["O", "3a", 0, 0, 0.9527]], "relaxed_in": "r²SCAN", "starting_structure": "a calculated one, made by putting other elements into a structure from the Materials Project or the Crystallography Open Database and relaxing it with the learned potential PET-OMat"}, "values": {"sites": {"Zn1": {"Vzz_1e21_V_per_m2": -0.39, "asymmetry": 0.0, "isotope": "67Zn", "quadrupole_coupling_size_MHz": 1.16, "highest_NQR_line_MHz": 0.349}, "Zn2": {"Vzz_1e21_V_per_m2": -0.39, "asymmetry": 0.0, "isotope": "67Zn", "quadrupole_coupling_size_MHz": 1.15, "highest_NQR_line_MHz": 0.345}, "Zn3": {"Vzz_1e21_V_per_m2": 0.21, "asymmetry": 0.0, "isotope": "67Zn", "quadrupole_coupling_size_MHz": 0.622, "highest_NQR_line_MHz": 0.187}, "Sc": {"Vzz_1e21_V_per_m2": 4.11, "asymmetry": 0.0, "isotope": "45Sc", "quadrupole_coupling_size_MHz": 21.9, "highest_NQR_line_MHz": 4.69}, "Ga": {"Vzz_1e21_V_per_m2": -3.44, "asymmetry": 0.0, "Vzz_axis": "along c (towards a neighbouring O)", "isotope": "69Ga", "quadrupole_coupling_size_MHz": 14.2, "highest_NQR_line_MHz": 7.11}, "O1": {"Vzz_1e21_V_per_m2": -10.8, "asymmetry": 0.0, "isotope": "17O", "quadrupole_coupling_size_MHz": 6.68, "highest_NQR_line_MHz": 2.0}, "O2": {"Vzz_1e21_V_per_m2": -0.38, "asymmetry": 0.0, "isotope": "17O", "quadrupole_coupling_size_MHz": 0.236, "highest_NQR_line_MHz": 0.071}, "O3": {"Vzz_1e21_V_per_m2": 1.32, "asymmetry": 0.0, "isotope": "17O", "quadrupole_coupling_size_MHz": 0.814, "highest_NQR_line_MHz": 0.244}, "O4": {"Vzz_1e21_V_per_m2": 1.37, "asymmetry": 0.0, "isotope": "17O", "quadrupole_coupling_size_MHz": 0.846, "highest_NQR_line_MHz": 0.254}, "O5": {"Vzz_1e21_V_per_m2": 3.13, "asymmetry": 0.0, "isotope": "17O", "quadrupole_coupling_size_MHz": 1.94, "highest_NQR_line_MHz": 0.582}, "O6": {"Vzz_1e21_V_per_m2": 3.25, "asymmetry": 0.0, "isotope": "17O", "quadrupole_coupling_size_MHz": 2.01, "highest_NQR_line_MHz": 0.604}}}, "ground_state": {"method": "r²SCAN", "program": "dft", "energy_above_hull_meV_per_atom": 24, "magnetic_order": "none"}, "notes_on_the_results": {"notes": ["By Löwdin's projections, Ga's p orbital along the axis of Vzz holds 0.47 electrons, and the two across it 0.42 each on average. These counts move charge from anions to cations, so they compare only between sites with like neighbours, and to about 0.03 electron. In our tests an imbalance of under 0.2 electron followed the gradient poorly."]}, "run_times": {"this_property": ["r²SCAN single point with electric field gradients (11 atoms, 361 k-points): 11 s on 4 vCPUs (AMD EPYC).", "r²SCAN single point (11 atoms, 361 k-points): 21 s on 4 vCPUs (AMD EPYC).", "Together these used 2.1 vCPU-minutes."]}}